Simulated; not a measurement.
{"material": "Im-3m W(100) on P4₁2₁2 Ti₅Si₄(001)", "family": "joints between two conductors", "design": {"substrate": "Ti5Si4", "film": "W", "fit": 1}, "method": "One abrupt interface between two stoichiometric slabs in vacuum, at 0 K, with the film strained to the substrate. Indices are on the axes of each space group's standard setting. Each crystal was relaxed beforehand in r²SCAN+rVV10 in VASP. The learned potential PET-MAD ranked its faces and endings, and with D3 chose the arrangement, and but for magnetic metals and some other magnets set the film's thinning and inner displacements and each slab's far face, which DFT holds as they are. r²SCAN+rVV10 in our DFT code (PAW, 480 eV, dipole correction) relaxed up to 6 Å on each side of the interface, and the same atoms of each slab alone, for up to three pairs of endings. The values are those of the pair with the highest work of separation less the cost of its two cuts, which is the potential's less what the bare slabs gain in DFT.", "check_against_measurements": {"summary": "The works were compared with published values for 30 pairs. The 6 pairs of solid elements, whose values rest on estimated surface energies, were 0.27 J/m² off (root mean square), but the 24 of a metal on a carbide, nitride or boride, mostly measured as liquid drops and then raised by 28% (the median by which the solid metals' calculated surface energies exceed their liquids' measured surface tensions), were 1.3 J/m² too high on average, and their differences hardly beat predicting none (1.15 against 1.26 J/m²). The work functions of 41 faces, nearly all of elements, were 0.31 eV off, and 0.11 eV too low on average. Works between other compounds, and the distance, are unchecked. About a fifth of the library was added after this comparison: most of its magnets, ordered alloys and semimetals, every crystal of over 24 atoms, and those with Pr, Nd or a noble gas.", "properties": {"work of separation": {"bar": "missed, with an error in a change of 1.18 J/m², against a bar of 0.45 and 1.44 for predicting no change", "least_change_taken_as_resolved": "1.45 J/m²"}, "contact potential": {"bar": "missed, with an error in a change of 0.41 eV, against a bar of 0.30 and 0.82 for predicting no change", "least_change_taken_as_resolved": "0.45 eV"}}}, "warnings": ["Only those faces of Ti₅Si₄ that have small cells were tried, so it may have one of lower energy.", "Nothing tests how far the two crystals would react in time, or whether this interface could be grown. Other faces, endings or oxygen contents can give very different values."], "caution": "Some of these results are doubtful; see the notes after them.", "substrate": {"formula": "Ti5Si4", "space_group": "P4_12_12", "lattice_lengths_A": [6.679, 6.679, 12.144], "face": "(001)", "cells_in_the_ending": 1, "outer_planes_before_relaxing": "Si, Ti at 0.4 Å, Ti at 0.8 Å, Ti at 1.2 Å (the cut goes through a plane of Si₂, and leaves it partly filled, with Si)", "on_the_relaxed_bare_face": "each element's outermost atom lies at a depth of 0.0 Å for Si and 0.7 Å for Ti", "bare_work_function_eV": 4.03}, "film": {"formula": "W", "space_group": "Im-3m", "lattice_lengths_A": [3.159, 3.159, 3.159], "face": "(100)", "cells_in_the_ending": 1, "outer_planes_before_relaxing": "W, W at 1.6 Å", "note": "The lattice lengths are the unstrained crystal's, and the bare levels the strained film's.", "bare_work_function_eV": 4.43}, "fit": "9 cells of W(100) on 2 of Ti₅Si₄(001), with [010] along [110], in 89.2 Å² and 144 atoms; the film is strained by −0.3% and −0.3% in the plane and +0.4% along its normal", "values": {"work_of_separation_J_per_m2": 5.3, "shortest_distance_across_A": 2.46, "contact_potential_eV": 0.4}, "standard_errors": {}, "definitions": {"work_of_separation_J_per_m2": "The energy to part the interface into two relaxed slabs, with the film still strained.", "shortest_distance_across_A": "The shortest distance between an atom of the substrate and one of the film.", "contact_potential_eV": "The film's work function less the substrate's, on the bare faces that join."}, "search": ["the learned potential PET-MAD, with D3's dispersion, relaxed 30 placings of 3 pairs of endings, and has a work of separation of 5.62 J/m² for this one", "Ti₅Si₄ ends, before relaxing and in one cell of its face, in Si, Ti at 0.4 Å, Ti at 0.8 Å, Ti at 1.2 Å (the cut goes through a plane of Si₂, and leaves it partly filled, with Si)"], "other_endings": ["in the same DFT with Ti₅Si₄ ending in Ti, Si₂ at 0.5 Å, Ti₂ at 1.1 Å, Si₂ at 1.8 Å, which ranks 0.37 J/m² behind: contact potential +0.01 eV and work of separation 4.78 J/m², with a bare work function of 4.42 eV for Ti₅Si₄ and W–Si nearest across (its joined cell's furthest atom, of Si, moved 2.32 Å; less sure, for a rearranged joined cell and the start of a reaction or of mixing)", "in the same DFT with Ti₅Si₄ ending in Ti, Ti at 0.4 Å, Si₂ at 0.9 Å, Ti₂ at 1.5 Å, which ranks 0.45 J/m² behind: contact potential +0.83 eV and work of separation 4.70 J/m², with a bare work function of 3.60 eV for Ti₅Si₄ and W–Ti nearest across (its joined cell's furthest atom, of Ti, moved 1.23 Å; less sure, for a rearranged joined cell)"], "bonding": "shortest distance across 2.46 Å (W–Si, the film's atom first); contacts within 1.17 times their covalent radii and 0.7 Å of both atoms' shortest: W–Si 21.3 per nm² at 2.46–2.87 Å, W–Ti 22.4 per nm² at 2.54–3.20 Å", "structure": {"cell_A": [[6.679, 6.679, 0.0], [-6.679, 6.679, 0.0], [0.0, 0.0, 38.4]], "symbols": "Si Ti Ti Si Si Ti Ti Ti Si Si Ti Ti Si Si Ti Ti Ti Si Si Ti Ti Si Si Ti Ti Ti Si Si Ti Ti Si Si Ti Ti Ti Si Si Ti Ti Si Si Ti Ti Ti Si Si Ti Ti Si Si Ti Ti Ti Si Si Ti Ti Si Si Ti Ti Ti Si Si Ti Ti Si Si Ti Ti Ti Si W W W W W W W W W W W W W W W W W W W W W W W W W W W W W W W W W W W W W W W W W W W W W W W W W W W W W W W W W W W W W W W W W W W W W W W W", "substrate_atoms": 72, "positions_from_the_learned_potential_A": [[1.49, 5.89, 7.37], [-0.1, 7.67, 7.68], [3.29, 4.31, 7.76], [1.99, 2.28, 8.26], [4.6, 6.37, 8.35], [-0.01, 11.1, 8.89], [-2.18, 8.9, 9.16], [-4.35, 6.72, 9.72], [0.29, 2.02, 9.95], [4.3, 4.7, 10.1], [2.35, 3.31, 10.68], [-1.0, 6.71, 10.74], [0.93, 5.3, 11.31], [-3.02, 8.03, 11.47], [-1.04, 10.0, 11.84], [1.14, 1.15, 12.24], [3.32, 5.65, 12.62], [1.33, 3.64, 13.0], [-1.37, 7.63, 13.17], [-0.01, 5.65, 13.76], [-3.38, 9.02, 13.79], [-1.97, 10.96, 14.29], [-4.69, 6.97, 14.54], [0.06, 2.3, 14.79], [2.22, 4.48, 15.3], [4.33, 6.66, 15.46], [-0.42, 11.56, 16.0], [-4.31, 8.64, 16.16], [-2.32, 10.0, 16.73], [0.98, 6.44, 16.64], [-0.79, 8.05, 17.39], [2.59, 4.93, 17.89], [0.96, 3.12, 18.02], [4.81, 5.88, 18.01], [-3.17, 7.88, 18.48], [-0.89, 10.11, 18.97], [-5.19, 5.89, 7.37], [-0.1, 0.99, 7.68], [-3.39, 4.31, 7.76], [1.99, 8.96, 8.26], [-2.08, 6.37, 8.35], [-0.01, 4.42, 8.89], [-2.18, 2.22, 9.16], [2.33, 6.72, 9.72], [0.29, 8.7, 9.95], [-2.38, 4.7, 10.1], [2.35, 9.99, 10.68], [5.67, 6.71, 10.74], [0.93, 11.98, 11.31], [3.66, 8.03, 11.47], [-1.04, 3.32, 11.84], [1.14, 7.83, 12.24], [-3.36, 5.65, 12.62], [1.33, 10.32, 13.0], [5.3, 7.63, 13.17], [0.01, 12.39, 13.67], [3.31, 9.01, 13.79], [-1.99, 4.24, 14.4], [1.98, 6.96, 14.44], [0.02, 9.04, 14.86], [-4.48, 4.52, 15.29], [-2.22, 6.77, 15.61], [-0.36, 4.5, 16.12], [2.34, 8.64, 16.14], [-2.01, 2.68, 16.92], [-5.79, 6.78, 17.09], [-0.72, 1.26, 18.8], [-3.45, 5.49, 17.47], [1.18, 10.61, 17.66], [-1.02, 5.62, 18.45], [1.64, 7.98, 18.61], [-3.21, 3.42, 18.97], [-0.83, 5.66, 31.03], [-0.84, 7.89, 29.62], [-0.84, 5.66, 27.97], [-0.84, 7.89, 26.42], [-0.84, 5.66, 24.82], [-0.85, 7.88, 23.25], [-0.86, 5.67, 21.62], [-3.19, 5.67, 20.1], [1.39, 7.89, 31.03], [1.39, 10.12, 29.62], [1.39, 7.89, 27.97], [1.38, 10.11, 26.42], [1.38, 7.88, 24.82], [1.38, 10.09, 23.29], [1.39, 7.84, 21.68], [-0.86, 7.85, 20.12], [-3.06, 3.44, 31.03], [-3.06, 5.66, 29.62], [-3.07, 3.44, 27.97], [-3.07, 5.66, 26.42], [-3.06, 3.43, 24.83], [-3.06, 5.67, 23.27], [-3.05, 3.43, 21.71], [1.34, 10.05, 20.27], [1.39, 3.44, 31.03], [1.39, 5.66, 29.62], [1.39, 3.44, 27.97], [1.38, 5.66, 26.42], [1.39, 3.44, 24.81], [1.39, 5.66, 23.22], [1.38, 3.46, 21.59], [-0.89, 3.44, 20.07], [3.62, 5.66, 31.03], [3.61, 7.89, 29.62], [3.61, 5.66, 27.97], [3.61, 7.89, 26.42], [3.61, 5.66, 24.81], [3.61, 7.87, 23.26], [3.63, 5.65, 21.61], [1.39, 5.64, 19.98], [-0.83, 1.21, 31.03], [-0.84, 3.44, 29.62], [-0.84, 1.21, 27.97], [-0.84, 3.44, 26.42], [-0.84, 1.21, 24.83], [-0.83, 3.45, 23.25], [-0.81, 1.23, 21.68], [3.75, 7.86, 20.14], [-3.06, 7.89, 31.03], [-3.06, 10.12, 29.62], [-3.07, 7.89, 27.97], [-3.07, 10.11, 26.42], [-3.07, 7.89, 24.82], [-3.08, 10.12, 23.22], [-3.08, 7.91, 21.63], [-5.28, 7.91, 20.13], [-0.83, 10.12, 31.03], [-0.84, 12.34, 29.62], [-0.84, 10.12, 27.97], [-0.84, 12.34, 26.42], [-0.85, 10.11, 24.82], [-0.85, 12.34, 23.27], [-0.88, 10.09, 21.69], [-3.14, 10.21, 19.94], [-5.29, 5.66, 31.03], [-5.29, 7.89, 29.62], [-5.29, 5.66, 27.97], [-5.29, 7.89, 26.42], [-5.29, 5.66, 24.84], [-5.28, 7.91, 23.27], [-5.27, 5.66, 21.73], [-0.62, 12.38, 20.15]], "relaxed_positions_A": [[1.49, 5.89, 7.37], [-0.1, 7.67, 7.68], [3.29, 4.31, 7.76], [1.99, 2.28, 8.26], [4.6, 6.37, 8.35], [-0.01, 11.1, 8.89], [-2.18, 8.9, 9.16], [-4.35, 6.72, 9.72], [0.29, 2.02, 9.95], [4.3, 4.7, 10.1], [2.35, 3.31, 10.68], [-1.0, 6.71, 10.74], [0.93, 5.3, 11.31], [-3.02, 8.03, 11.47], [-1.04, 10.0, 11.84], [1.14, 1.15, 12.24], [3.32, 5.65, 12.62], [1.33, 3.64, 13.0], [-1.37, 7.63, 13.17], [-0.03, 5.62, 13.78], [-3.38, 9.01, 13.81], [-1.97, 10.95, 14.3], [-4.7, 6.96, 14.55], [0.05, 2.3, 14.8], [2.2, 4.46, 15.32], [4.34, 6.69, 15.43], [-0.47, 11.58, 16.01], [-4.33, 8.64, 16.18], [-2.31, 9.99, 16.79], [0.97, 6.42, 16.68], [-0.79, 8.06, 17.43], [2.54, 4.87, 17.94], [0.9, 3.06, 18.05], [4.71, 5.88, 18.05], [-3.18, 7.87, 18.52], [-0.92, 10.17, 19.02], [-5.19, 5.89, 7.37], [-0.1, 0.99, 7.68], [-3.39, 4.31, 7.76], [1.99, 8.96, 8.26], [-2.08, 6.37, 8.35], [-0.01, 4.42, 8.89], [-2.18, 2.22, 9.16], [2.33, 6.72, 9.72], [0.29, 8.7, 9.95], [-2.38, 4.7, 10.1], [2.35, 9.99, 10.68], [5.67, 6.71, 10.74], [0.93, 11.98, 11.31], [3.66, 8.03, 11.47], [-1.04, 3.32, 11.84], [1.14, 7.83, 12.24], [-3.36, 5.65, 12.62], [1.33, 10.32, 13.0], [5.3, 7.63, 13.17], [0.01, 12.37, 13.68], [3.3, 9.0, 13.79], [-2.0, 4.22, 14.4], [1.96, 6.95, 14.45], [0.03, 9.06, 14.89], [-4.49, 4.5, 15.29], [-2.24, 6.75, 15.63], [-0.38, 4.48, 16.14], [2.37, 8.6, 16.14], [-2.01, 2.61, 16.99], [-5.84, 6.78, 17.1], [-0.74, 1.25, 18.88], [-3.51, 5.47, 17.52], [1.12, 10.47, 17.62], [-1.05, 5.59, 18.49], [1.69, 7.96, 18.63], [-3.21, 3.44, 19.01], [-0.84, 5.67, 31.09], [-0.84, 7.9, 29.69], [-0.85, 5.67, 28.03], [-0.85, 7.9, 26.48], [-0.84, 5.67, 24.89], [-0.85, 7.89, 23.31], [-0.86, 5.68, 21.69], [-3.18, 5.69, 20.17], [1.39, 7.9, 31.09], [1.38, 10.12, 29.69], [1.38, 7.9, 28.03], [1.38, 10.12, 26.48], [1.38, 7.89, 24.89], [1.38, 10.1, 23.36], [1.38, 7.86, 21.73], [-0.87, 7.86, 20.16], [-3.06, 3.44, 31.09], [-3.07, 5.67, 29.69], [-3.07, 3.44, 28.03], [-3.07, 5.67, 26.48], [-3.07, 3.44, 24.89], [-3.07, 5.68, 23.33], [-3.07, 3.45, 21.76], [1.33, 10.08, 20.31], [1.39, 3.44, 31.09], [1.38, 5.67, 29.69], [1.38, 3.44, 28.03], [1.38, 5.67, 26.48], [1.38, 3.45, 24.88], [1.38, 5.66, 23.28], [1.37, 3.46, 21.66], [-0.89, 3.44, 20.14], [3.61, 5.67, 31.09], [3.61, 7.9, 29.69], [3.61, 5.67, 28.03], [3.61, 7.9, 26.48], [3.6, 5.67, 24.87], [3.6, 7.88, 23.33], [3.62, 5.66, 21.67], [1.38, 5.64, 20.04], [-0.84, 1.22, 31.09], [-0.84, 3.44, 29.69], [-0.85, 1.22, 28.03], [-0.85, 3.44, 26.48], [-0.84, 1.22, 24.89], [-0.84, 3.46, 23.32], [-0.81, 1.24, 21.75], [3.72, 7.88, 20.21], [-3.06, 7.9, 31.09], [-3.07, 10.12, 29.69], [-3.07, 7.9, 28.03], [-3.07, 10.12, 26.48], [-3.07, 7.9, 24.89], [-3.09, 10.13, 23.29], [-3.08, 7.91, 21.7], [-5.3, 7.91, 20.19], [-0.84, 10.12, 31.09], [-0.84, 12.35, 29.69], [-0.85, 10.12, 28.03], [-0.85, 12.35, 26.48], [-0.85, 10.12, 24.88], [-0.85, 12.35, 23.34], [-0.89, 10.1, 21.73], [-3.17, 10.19, 20.01], [-5.29, 5.67, 31.09], [-5.3, 7.9, 29.69], [-5.3, 5.67, 28.03], [-5.3, 7.9, 26.48], [-5.3, 5.67, 24.9], [-5.29, 7.92, 23.34], [-5.28, 5.67, 21.79], [-0.68, 12.4, 20.23]], "largest_force_eV_per_A": 0.013}, "notes_on_the_results": {"warnings": ["The joined cell has rearranged, moving an atom of Si in Ti₅Si₄ by 1.9 Å, and another search could end elsewhere."]}, "run_times": ["structure search with the learned potential PET-MAD and D3 (144 atoms): 518 s on 16 vCPUs (AMD EPYC).", "r²SCAN+rVV10 relaxation of a slab in our DFT code, 7 runs (72 to 144 atoms): 83 to 698 s each on 16 vCPUs (AMD EPYC, Intel Xeon).", "r²SCAN+rVV10 single point of a slab in our DFT code, 3 runs (144 atoms): 177 to 199 s each on 60 vCPUs (Intel Xeon).", "r²SCAN+rVV10 single point of a slab in our DFT code, 4 runs (72 atoms): 47 to 127 s each on 16 vCPUs (AMD EPYC)."]}